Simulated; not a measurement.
{"formula": "Cs2Y2SeS3", "space_group": "P3m1", "property": "spin–orbit splittings at the band edges", "method": {"name": "r²SCAN with spin–orbit coupling", "program": "dft", "known_error": "In our tests on 11 semiconductors with no atom heavier than tellurium, r²SCAN's split-off energies were typically 5% under the measured ones (in Carrier and Wei, arXiv:cond-mat/0403409), while its gaps are usually too narrow, and its spin splittings have had only one test against measurement (Sakano et al., arXiv:1205.3005)."}, "notes": ["The bands, and so the gap, were made self-consistent with spin–orbit coupling, with no atom moved.", "The remaining notes are on the crystal's structure and ground state.", "The gap in r²SCAN+rVV10 is typically 20 to 30% too narrow, by our tests."], "structure": {"cell": {"a": 4.097, "c": 16.164}, "sites": [["Cs", "1a", 0, 0, 0], ["Cs", "1b", "1/3", "2/3", 0.4927], ["Y", "1c", "2/3", "1/3", 0.2462], ["Y", "1c", "2/3", "1/3", 0.7538], ["Se", "1a", 0, 0, 0.6541], ["S", "1a", 0, 0, 0.336], ["S", "1b", "1/3", "2/3", 0.156], ["S", "1b", "1/3", "2/3", 0.8432]], "relaxed_in": "r²SCAN+rVV10", "starting_structure": "a calculated one from the Open Quantum Materials Database"}, "values": {"r²SCAN_gap_without_the_coupling_eV": 2.25, "r²SCAN_gap_with_the_coupling_eV": 2.14, "valence_top_at": "Γ", "conduction_bottom_at": "M", "valence_spin_splitting_meV": 0, "valence_spin_splitting_coefficient_α_eV_Å": "under 0.05", "conduction_spin_splitting_meV": 0, "conduction_spin_splitting_coefficient_α_eV_Å": "under 0.05"}, "ground_state": {"method": "r²SCAN+rVV10", "program": "dft", "energy_above_hull_meV_per_atom": 3, "magnetic_order": "none"}, "notes_on_the_results": {"notes": ["Without the coupling, neither edge is a threefold level that lies clear of the other bands, so no split-off energy is given.", "Spins at the valence edge: the band's two branches lie within 1 meV of each other. Near Γ they have no splitting that is linear in k, or one with a coefficient under 0.05 eV Å.", "Spins at the conduction edge: the band's two branches lie within 1 meV of each other. Near M they have no splitting that is linear in k, or one with a coefficient under 0.05 eV Å. The fit gives about 0.007, which is too small to be resolved here."]}, "run_times": {"this_property": ["r²SCAN single point, 2 runs (8 atoms): 16 s (72 k-points) and 23 s (225 k-points) on 4 vCPUs (Intel Xeon).", "r²SCAN single point with band energies, 2 runs (8 atoms, 72 k-points): 21 s (bands at 11 k-points) and 25 s (bands at 59 k-points) on 4 vCPUs (Intel Xeon).", "r²SCAN+SOC single point with band energies (8 atoms, 72 k-points, with a search for the band edges over many further k-points): 12 s on 16 vCPUs (AMD EPYC).", "Together these used 8.9 vCPU-minutes."]}}